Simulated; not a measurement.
{"material": "amorphous Al₆₃P₃₀Si₇ oxide", "nominal_atomic_percent": {"Al": 22.22, "O": 64.73, "P": 10.58, "Si": 2.47}, "how_its_cells_were_made": "The learned potential PET-MAD-S 1.6 cooled 6 melts of about 100 atoms (starting temperature 3600 to 4100 K) at 79 to 90 K/ps, with its pressure corrected to DFT's, to 45% of their starting temperature, and then to 300 K in a few ps. VASP, in r²SCAN+rVV10 without spin, then relaxed each glass's atoms and volume at 0 K. Springs kept the hot anions from pairing. So fast a quench leaves more disorder than a real glass has, and the composition may really crystallise or unmix.", "cell": "Number 6 of 6. One cell's values scatter about the glass's.", "atoms_in_the_cell": {"Al": 22, "O": 64, "P": 10, "Si": 3}, "structure": {"method": "A learned potential's quench, last relaxed in r²SCAN+rVV10 by our DFT code.", "cubic_cell_side_angstrom": 10.62, "positions_angstrom": {"Al": [[9.54, 6.25, 8.51], [7.37, 2.55, 0.1], [0.28, 9.78, 6.77], [4.78, 3.45, 0.83], [1.44, 3.14, 8.43], [9.03, 9.53, 1.93], [6.48, 3.74, 3.15], [7.26, 8.52, 7.56], [6.07, 7.74, 1.15], [2.72, 9.37, 0.35], [2.95, 6.09, 1.53], [6.41, 6.5, 8.99], [4.54, 6.47, 6.92], [8.91, 2.06, 2.58], [2.16, 3.47, 2.52], [1.19, 5.81, 3.9], [10.57, 2.48, 0.3], [2.59, 4.22, 5.93], [8.5, 6.7, 0.81], [0.72, 5.4, 0.17], [0.9, 0.98, 3.03], [6.21, 1.13, 4.24]], "O": [[0.84, 8.21, 6.29], [0.96, 2.37, 1.74], [2.22, 4.39, 7.62], [5.54, 2.64, 4.86], [8.29, 9.52, 3.63], [9.81, 0.58, 2.49], [1.19, 10.05, 10.55], [6.48, 3.73, 1.23], [9.84, 6.22, 10.29], [8.95, 5.48, 1.98], [4.78, 2.01, 1.82], [4.87, 0.24, 3.5], [10.41, 8.42, 1.98], [3.37, 4.24, 1.43], [0.62, 1.65, 4.64], [0.51, 2.33, 7.09], [7.2, 0.28, 5.37], [4.88, 2.96, 9.79], [7.25, 2.05, 3.14], [3.52, 10.54, 1.37], [2.07, 4.23, 4.11], [5.73, 7.32, 2.87], [1.23, 5.36, 1.94], [2.76, 1.63, 3.08], [1.62, 5.9, 5.7], [5.89, 7.46, 7.52], [2.26, 6.12, 10.35], [8.93, 2.62, 0.9], [4.85, 6.81, 5.16], [3.24, 8.48, 9.6], [4.9, 2.18, 7.45], [5.68, 9.15, 0.16], [7.89, 2.81, 9.03], [2.76, 1.97, 8.89], [9.68, 3.45, 3.29], [10.56, 1.3, 9.66], [7.09, 3.42, 6.69], [4.37, 6.85, 0.69], [6.88, 6.48, 0.08], [1.22, 7.57, 3.79], [8.15, 7.27, 8.47], [10.05, 5.68, 4.23], [4.7, 0.49, 9.26], [2.92, 7.19, 7.26], [4.5, 4.59, 6.35], [6.82, 0.92, 0.1], [6.95, 9.91, 8.53], [9.62, 10.28, 5.68], [2.21, 8.11, 1.57], [1.47, 9.94, 3.11], [7.7, 4.72, 3.98], [9.04, 4.68, 7.8], [7.88, 8.58, 5.94], [7.89, 8.21, 1.45], [0.65, 3.8, 9.98], [5.22, 4.91, 3.46], [6.65, 4.85, 8.55], [10.4, 9.73, 8.46], [9.33, 9.99, 0.11], [1.62, 0.21, 6.43], [2.69, 2.4, 5.86], [4.55, 6.1, 8.87], [3.38, 6.43, 3.21], [0.54, 6.49, 7.95]], "P": [[1.48, 6.95, 6.83], [10.49, 10.38, 9.85], [4.84, 6.39, 3.7], [1.36, 1.65, 5.99], [8.27, 9.81, 5.12], [4.27, 1.9, 8.85], [9.1, 4.87, 3.39], [7.72, 3.94, 8.03], [1.15, 8.52, 2.65], [3.97, 0.89, 2.44]], "Si": [[5.46, 3.27, 6.34], [3.59, 6.94, 9.83], [6.15, 10.37, 9.85]]}}, "density": {"method": "The volume that VASP's r²SCAN+rVV10 gave after the learned potential's quench.", "known_error": "It was 4% from the measured density (root mean square) in 45 oxide glasses and dense films.", "g_per_cm3": 2.79}, "thermal_conductivity": {"method": "Calculated by the harmonic theory of Allen and Feldman, in r²SCAN+rVV10 without spin, by our plane-wave PAW DFT code. That relaxed the cell's atoms again at its volume, to 0.003 eV/Å, and found its force constants by perturbation theory, at 500 eV and Γ. They were interpolated to 4×4×4 wavevectors, with the long-ranged forces of the Born charges. A mode's diffusivity sums its couplings to the others by the heat flux, and we gave that sum's delta function a Gaussian's standard deviation of 1.6 meV, which is four spacings of the lower half of the modes. The modes have Bose–Einstein statistics, and the structure is frozen at every temperature. Anharmonicity, the long free paths of sound waves, any electrons' heat and a film's interfaces are left out.", "known_error": "It usually reads low, and it failed its check on films. For about 55 bulk oxide glasses at room temperature, it gave a median 0.8 of the measured value, and 0.65 to 1.1 for eight in ten. About a quarter of those were measured as diffusivities, which we multiplied by our own heat capacities. For 19 oxide and nitride films the median was 0.8 too, but that range was 0.5 to 1.6, and it predicted the changes between one laboratory's films no better than assuming none. In–Zn and In–Ga–Zn oxides read 0.45 to 0.75, and no oxide of Hf or Zr could be checked. Other temperatures are nearly unchecked, and the cold values can be much lower still, as Si₃N₄'s was at 100 K.", "at_300_k_w_per_m_k": 1.0, "along_x_y_and_z_at_300_k_w_per_m_k": [1.05, 0.943, 1.02], "by_temperature_w_per_m_k": {"100 K": 0.453, "150 K": 0.66, "200 K": 0.811, "250 K": 0.922, "300 K": 1.0, "400 K": 1.11, "500 K": 1.18, "600 K": 1.22}}, "dielectric_response": {"method": "Perturbation theory in r²SCAN+rVV10 by our DFT code, on a shifted 2×2×2 mesh, with the ions' part from the harmonic modes at Γ. One soft mode can dominate that part in a cell.", "known_error": "These weren't themselves checked against measurements. In 356 oxide cells both constants were a median 2% above those of a method in VASP, whose static constant erred by about 25% against measured oxides. That one was 1.6 to 1.8 times too high for five of nine films with much La or Zr, and only 0.4 to 0.6 of the four highest measured constants, those of Nb₂O₅, SrTa₂O₆, LaLuO₃ and a bismuth borate.", "electronic_dielectric_constant": 2.49, "static_dielectric_constant": 6.2, "mean_born_charges_e": {"Al": 2.82, "O": -1.67, "P": 3.54, "Si": 3.26}}, "run_times": ["r²SCAN+rVV10 relaxation, perturbation theory with a field and Allen–Feldman sums in our DFT code (99 atoms): 380 s on 16 vCPUs (AMD EPYC)."]}